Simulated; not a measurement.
{"formula": "PbSnCl4", "space_group": "P2_1/c", "property": "band gap", "method": {"name": "HSE06, without phonons or spin–orbit coupling, but for the values that name the coupling", "program": "dft", "known_error": "In our tests on ten halides of Tl or Pb, HSE06 without spin–orbit coupling missed the measured gap by 0.3 eV on average, either way."}, "notes": ["The change that spin–orbit coupling makes to the gap is from HSE06 made self-consistent with it.", "In our tests on five halides of Tl or Pb, HSE06's gap with the coupling was 0.4 to 1.0 eV narrower than the measured one.", "Coordinates of k are in the reciprocal axes of the conventional cell."], "values": {"band_gap_eV": 3.38, "gap_type": "indirect", "valence_top_at": "Γ", "conduction_bottom_at": "zone-boundary point k = (0.5, 0.5, −0.5)", "least_direct_gap_eV": 3.41, "least_direct_gap_at": "Γ", "band_gap_with_spin_orbit_eV": 2.63, "gap_type_with_spin_orbit": "direct, or nearly so", "least_direct_gap_with_spin_orbit_eV": 2.63}, "structure": {"cell": {"a": 7.009, "b": 7.014, "c": 7.012, "beta": 90.29}, "sites": [["Pb", "2a", 0, 0, 0], ["Sn", "2d", 0.5, 0, 0.5], ["Cl", "4e", 0.1577, 0.1519, 0.3497], ["Cl", "4e", 0.3469, 0.6589, 0.3395]], "relaxed_in": "r²SCAN+rVV10", "starting_structure": "a calculated one from the Alexandria database"}, "ground_state": {"method": "r²SCAN+rVV10", "program": "dft", "energy_above_hull_meV_per_atom": 56, "band_gap_eV": 2.84, "band_gap_with_spin_orbit_eV": 2.12, "magnetic_order": "none"}, "run_times": {"this_property": ["HSE06 single point with band energies (12 atoms, 36 k-points, bands at 4 k-points): 26 s on 16 vCPUs (Intel Xeon).", "HSE06 single point (12 atoms, 16 k-points): 8 s on 16 vCPUs (Intel Xeon).", "HSE06+SOC single point (12 atoms, 16 k-points): 72 s on 16 vCPUs (Intel Xeon).", "Together these used 28 vCPU-minutes."]}}